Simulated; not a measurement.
{"formula": "FeGeF6", "space_group": "P-1", "property": "electric field gradients and quadrupole couplings", "method": {"name": "r²SCAN+U (U = 2.5 eV on Fe)", "program": "dft", "known_error": "In our tests on 74 crystals, none a known magnet or with a U, 83 quadrupole couplings lay typically 10% from the measured ones, but small ones can be far off, and in four salts with nearly degenerate d orbitals Fe's Mössbauer splittings were mostly 1.6 to 3 times too large."}, "notes": ["The gradients are for atoms at rest. Vzz is the tensor's principal value of largest size. A coupling is the size of eQVzz/h, for the isotope's tabulated quadrupole moment Q (Stone, IAEA, INDC(NDS)-0833, 2021). A site's number counts its element's sites in the structure's order.", "The gradients are those of the magnetic state, whose order, uneven filling of the orbitals or slight distortion can give a site a gradient or an asymmetry that the structure's symmetry forbids. Where it makes a site's atoms differ, the largest is given. An NQR line leaves out the hyperfine field of that order, which would split it.", "The remaining notes are on the crystal's structure and ground state.", "In our tests on five chlorides and bromides, the gap in r²SCAN with a U was up to 1.5 eV too narrow. We have tested no fluoride, whose gap may be several eV too narrow.", "r²SCAN+U can choose the wrong magnetic order, or give one to a crystal that really has none.", "With a U, an order of the d orbitals can distort a crystal far more than it really does."], "caution": "The crystal's structure or ground state is in some doubt; see the notes after the results.", "values": {"sites": {"Fe": {"Vzz_1e21_V_per_m2": 20.5, "asymmetry": 0.08}, "Ge": {"Vzz_1e21_V_per_m2": 1.78, "asymmetry": 0.58, "Vzz_axis": "towards a neighbouring F", "isotope": "73Ge", "quadrupole_coupling_size_MHz": 8.43, "highest_NQR_line_MHz": 1.37}, "F1": {"Vzz_1e21_V_per_m2": 15.5, "asymmetry": 0.17}, "F2": {"Vzz_1e21_V_per_m2": 15.4, "asymmetry": 0.17}, "F3": {"Vzz_1e21_V_per_m2": 15.6, "asymmetry": 0.16}}}, "structure": {"cell": {"a": 4.933, "b": 5.004, "c": 5.334, "alpha": 63.06, "beta": 62.73, "gamma": 60.84}, "sites": [["Fe", "1a", 0, 0, 0], ["Ge", "1h", 0.5, 0.5, 0.5], ["F", "2i", 0.1412, 0.3972, 0.7351], ["F", "2i", 0.2658, 0.8509, 0.2712], ["F", "2i", 0.4033, 0.7312, 0.7262]], "relaxed_in": "r²SCAN+U (U = 2.5 eV on Fe)", "starting_structure": "a calculated one, made by putting other elements into a structure from the Materials Project or the Crystallography Open Database and relaxing it with the learned potential PET-OMat"}, "ground_state": {"method": "r²SCAN+U", "program": "dft", "energy_above_hull_meV_per_atom": 0, "magnetic_order": "antiferromagnetic"}, "notes_on_the_results": {"notes": ["By Löwdin's projections, Ge's p orbital along the axis of Vzz holds 0.45 electrons, and the two across it 0.45 each on average. These counts move charge from anions to cations, so they compare only between sites with like neighbours, and to about 0.03 electron. In our tests an imbalance of under 0.2 electron followed the gradient poorly.", "The remaining notes are on the crystal's structure and ground state.", "The crystal's relaxation began in space group R-3 with 8 atoms in the primitive cell, and didn't keep that symmetry.", "The electrons with a U may settle in several states, and this is the lowest that a search found in this cell."]}, "run_times": {"this_property": ["r²SCAN+U single point with electric field gradients (16 atoms, 224 k-points, spin-polarised): 21 s on 16 vCPUs (AMD EPYC).", "r²SCAN+U single point (16 atoms, 224 k-points, spin-polarised): 27 s on 16 vCPUs (AMD EPYC).", "Together these used 13 vCPU-minutes."]}}